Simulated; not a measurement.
{"formula": "CsCeHg2Br8", "space_group": "P-1", "property": "relaxed structure and formation energy", "method": {"name": "r²SCAN+rVV10", "program": "dft", "known_error": "On compounds with a large volume per atom in our tests, it missed measured formation enthalpies by 0.06 eV per atom and volumes by 1.7% on average. Its competing phases and elements may have used any of our builds. Put on one zero, their energies agreed within 0.13 meV per atom in nine of ten, but about one magnetic run in fifty ended in another state."}, "notes": ["The values with spin–orbit coupling rest on a further run, with no atom moved and the spins started along c. All the others leave it out.", "The hull is built from a list of measured and predicted phases of these elements, in the same method. Most of those were relaxed by a learned potential and then loosely by DFT, which in a few left the potential's cell as it was.", "A label such as Br1 counts that element's sites, in the structure's order.", "The formation energy is relative to bcc Cs, fcc Ce, solid Hg and solid Br₂.", "Our list of phases has no other structure of this formula, so none was compared.", "r²SCAN leaves the 4f electron of trivalent Ce at the Fermi level, which can make an insulator a metal. A partly filled 4f shell has several states in r²SCAN, and a calculation can end in one that is up to 0.1 eV per atom above the lowest.", "Beside the open 4f shell of trivalent Ce, Eu or Yb, the gap in r²SCAN+rVV10 usually opens at the 4f levels, and was 4 to 8 times too narrow in our tests on five oxides.", "r²SCAN+rVV10 can choose the wrong magnetic order, or give one to a crystal that really has none.", "The moment on Ce is the spin alone, without the orbital moment, which opposes the spin and is usually larger."], "caution": "Some of these results are doubtful; see the notes after them.", "values": {"formation_energy_eV_per_atom": -1.295, "energy_above_hull_meV_per_atom": 64, "cohesive_energy_eV_per_atom": 2.83, "band_gap_eV": 0.79, "gap_is_direct": true, "least_direct_gap_eV": 0.79, "density_g_per_cm3": 5.03, "volume_Å3_per_atom": 36.1, "magnetic_order": "ferromagnetic", "kind_of_order_is_decided_in_this_method": false, "net_moment_μB_per_formula_unit": 1.0, "formation_energy_with_spin_orbit_eV_per_atom": -1.291, "band_gap_with_spin_orbit_eV": 0.75, "dimensions_of_bonding": 3, "is_polar": false, "nearest_neighbours_Å": {"Hg–Br": 2.54, "Ce–Br": 2.88, "Cs–Br": 3.63}, "neighbours": {"Cs": "10 Br at 3.63 to 4.27 Å", "Ce": "6 Br (2 at 2.88, 2 at 2.93 and 2 at 2.94 Å) [CeBr₆ octahedron, angles 85 to 95°]", "Hg": "5 Br (2 at 2.54 to 2.58 and 3 at 2.90 to 3.04 Å, the nearest two 169° apart)", "Br1": "1 Hg at 2.90 Å, 1 Ce at 2.93 Å and 2 Cs at 3.89 and 4.27 Å", "Br2": "1 Ce at 2.88 Å, 1 Hg at 2.99 Å and 1 Cs at 3.63 Å", "Br3": "1 Hg at 2.58 Å and 1 Ce at 2.94 Å", "Br4": "2 Hg at 2.54 and 3.04 Å (95° apart) and 2 Cs at 3.73 and 3.88 Å"}, "shortest_distances_of_other_pairs_Å": {"Ce–Hg": 3.81}, "lowest_mixture_of_other_formulas": [{"formula": "CsHg5Br11", "space_group": "C2/m", "share_of_atoms": 0.567, "formation_energy_eV_per_atom": -0.735, "structure_is_by_analogy": true}, {"formula": "CeBr3", "space_group": "P6_3/m", "share_of_atoms": 0.233, "formation_energy_eV_per_atom": -2.185, "structure_is_from": "the Materials Project"}, {"formula": "Cs2CeBr5", "space_group": "Pnma", "share_of_atoms": 0.2, "formation_energy_eV_per_atom": -2.168, "structure_is_by_analogy": true}], "energy_above_that_mixture_meV_per_atom": 64}, "structure": {"cell": {"a": 6.736, "b": 7.112, "c": 9.586, "alpha": 76.41, "beta": 77.55, "gamma": 81.03}, "sites": [["Cs", "1a", 0, 0, 0], ["Ce", "1g", 0, 0.5, 0.5], ["Hg", "2i", 0.4846, 0.5429, 0.2082], ["Br", "2i", 0.0824, 0.5261, 0.7824], ["Br", "2i", 0.1904, 0.842, 0.3397], ["Br", "2i", 0.4009, 0.2729, 0.4377], ["Br", "2i", 0.5389, 0.7659, 0.9575]], "relaxed_in": "r²SCAN+rVV10", "before_relaxation": {"source": "a calculated one from the Alexandria database", "space_group": "P-1", "cell": {"a": 6.903, "b": 8.093, "c": 10.319, "alpha": 69.08, "beta": 81.38, "gamma": 86.57}, "sites": [["Cs", "1a", 0, 0, 0], ["Ce", "1g", 0, 0.5, 0.5], ["Hg", "2i", 0.4448, 0.539, 0.2036], ["Br", "2i", 0.1494, 0.4618, 0.7603], ["Br", "2i", 0.2414, 0.7992, 0.3335], ["Br", "2i", 0.3156, 0.2699, 0.4217], ["Br", "2i", 0.475, 0.7613, 0.954]]}}, "notes_on_the_results": {"notes": ["DFT reaches this structure both by itself and after a learned potential has taken the relaxation's first steps. No distortion of lower symmetry was looked for, except any that an order of spins or orbitals brings, so the crystal may be unstable against one.", "The lowest orders that were compared lie within 1 meV per magnetic atom of each other, so in this method the crystal would order only below about 10 K, if at all, unless other pairs of spins couple more strongly.", "The crystal's relaxation moved far from the starting structure.", "Through its 6 Br, Ce shares edges with 2 Hg, and corners with 2 Hg. Through its 5 Br, Hg shares edges with 1 Ce and 1 Hg, and a corner with 1 Ce. That count leaves out Cs.", "The crystal's strongest bonds, judged by their lengths, formed layers before its relaxation, and now form a three-dimensional network. A bond that joins them, Hg–Br, has shortened from 3.35 to 3.04 Å.", "The magnetic order is undecided, since the lowest states are too close to rank with confidence.", "The band gap is direct, at Γ. Both edges of the gap belong to the majority spin. The valence bands are as high at the zone-boundary point k = (0.5, 0, 0), to within 0.01 eV. Here k is in the reciprocal axes of the conventional cell."]}, "run_times": {"relaxation_and_ground_state": ["The learned potential PET-MAD, first guess at the structure, which DFT may not use (12 atoms): 30 s on 4 vCPUs (Intel Xeon).", "r²SCAN+rVV10 single point, 21 runs: from 14 s (12 atoms, 48 k-points, light settings) to 60 s (12 atoms, 128 k-points, spin-polarised) on 16 vCPUs (Intel Xeon), summing to 9.5 min.", "r²SCAN+rVV10 relaxation, 6 runs (spin-polarised): from 21 s (12 atoms, 32 k-points, 2 steps) to 1.7 min (24 atoms, 48 k-points, 2 steps) on 16 vCPUs (Intel Xeon), summing to 5.0 min.", "r²SCAN+rVV10 single point with band energies, 3 runs (12 atoms, spin-polarised): from 24 s (32 k-points, bands at 17 k-points) to 50 s (96 k-points, bands at 190 k-points) on 16 vCPUs (Intel Xeon), summing to 2.0 min.", "r²SCAN+rVV10+SOC single point with band energies (12 atoms, 32 k-points, bands at 17 k-points): 76 s on 16 vCPUs (Intel Xeon).", "Together these used 4.8 vCPU-hours."]}}